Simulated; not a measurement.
{"material": "amorphous La₂O₃", "defect": "Ir in place of La", "method": "These results are calculated by density functional theory, in the hybrid HSE06 unless a key names another functional. The film is modelled by 6 periodic cells, with no surface, which were chosen from 9 for a low energy and a wide gap. First the learned potential PET-MAD-S 1.6 quenched them from the melt at about 400 K/ps, with springs to keep hot anions from pairing. r²SCAN then aged each by keeping whichever of over 100 local disturbances lowered it, and r²SCAN+rVV10 relaxed it to zero stress. Plain r²SCAN then relaxed its atoms once more. Each site is a random La atom of a cell. The film only relaxes about the defect, and isn't melted or annealed with it, so an impurity that was there during growth may be bonded otherwise. Our plane-wave PAW DFT code relaxed each charge at fixed volume and spin, first in r²SCAN (500 eV) from distorted starts and from the neighbouring charges' structures, and then in HSE06 (450 eV) from the best of those, at Γ. Spin–orbit coupling and zero-point motion are left out. Charged cells have Kumagai and Oba's correction, and vertical levels that of Gake et al., both in our own code, with the film's dielectric constants from perturbation theory in r²SCAN, at Γ in one to three of its cells.", "known_error": "In our tests, mostly on vacancies, H and main-group guests in oxides and nitrides, a site's thermodynamic level in HSE06 moved by 0.05 eV in VASP at the same structures (root mean square), by 0.2 in a cell four times as large, and by 0.2 with 60% more starts, which moved a mean of six sites by 0.1. Most hardly moved, and a few by 1 eV or more. Those starts moved HSE06's vertical levels by 0.4 eV, and formation energies in both HSE06 and r²SCAN by 0.2, apart from two sites in Si₃N₄. Where we compared them, HSE06's gaps of such cells lay from about 1.5 eV under measured ones (SiO₂ and AlN) to about 1 over (Nb₂O₅), so whether a level near an edge is in a real film's gap isn't settled.", "check_against_measurements": "In HSE06, eleven vertical levels in amorphous oxides were 0.9 eV from measured absorption, photoemission and detrapping energies (root mean square), which misses our bar of 0.6, though an absorption also has the attraction that these leave out. The error in a change was 1.2 eV, against 2.1 for predicting none. HSE06's thermodynamic levels in two silicate glasses failed against redox potentials in melts: under 80% of pairs were in order, and changes were worse than predicting none. A melt compensates each charge and these cells don't, and the errors follow the defect's charge, by about 1 eV for each unit.", "definitions": "A level is the Fermi level at which two relaxed charges are equal in energy, whatever barrier lies between them. A vertical level keeps the atoms of its first charge, and has no attraction between electron and hole. Each method's edges are its own highest filled and lowest empty levels of the same cell with nothing added. They can be tail states, and they and the film's own traps can lie on the miscoordinated atoms that a fast quench leaves. U is the level at which a charge gains an electron less that at which it loses one. It is given only at sites where every carrier is on or beside the defect, and the spin on the Ir changes in both steps with no bond between anions made or broken, so its mean needn't be the difference of the mean levels. A carrier counts as spread if under about half of it lies in a sphere of 15 atoms' volume. So small a cell can't hold a shallow, hydrogen-like state. A state with no unpaired electron is spin-restricted. Each method has its own state of each charge, which is the lowest that it found, except that one with a spread carrier has to be 0.7 eV lower to count, and one with a carrier trapped elsewhere 0.5 eV. Charges that weren't tried can be lower, as the film itself can trap further carriers. A bond is any contact within 0.45 Å of the covalent radii's sum that no third atom bridges at over 80°. Formation energies have the Fermi level at the method's own valence edge, and exchange atoms with fcc Ir and double hcp La. They leave out what the glass itself gained, where undoing the defect shows a gain. If the Ir held all the change, its formal valence would be the charge plus 3. An atom's spin or share is that in its Voronoi cell.", "charges_tried": ["+2", "+1", "0", "−1", "−2"], "site": "6 of 6", "caution": "Some of these results are doubtful; see the notes after them.", "place_angstrom": [3.25, 6.05, 3.95], "bonds_of_the_La_that_was_there_in_r2scan": "O at 2.36, O at 2.42, O at 2.46, O at 2.46, O at 2.50, O at 2.53 Å", "the_host_cells_atoms_by_number_of_bonds_in_r2scan": {"La": {"5": 3, "6": 23, "7": 14, "8": 2}, "O": {"3": 3, "4": 44, "5": 16}}, "structure_before_relaxing_made_from_the_r2scan_host": {"lattice_angstrom": [[11.763, 0.133, 0.508], [0.148, 12.619, -0.641], [0.507, -0.644, 12.442]], "positions_angstrom": {"La1": [4.9, 6.65, 0.11], "La2": [11.26, 0.66, 9.32], "La3": [10.27, 8.8, 2.62], "La4": [2.39, 3.33, 6.77], "La5": [8.41, 4.09, 10.87], "La6": [2.24, -0.14, 11.68], "La7": [8.56, 5.63, 2.0], "La8": [11.44, 1.19, 5.77], "La9": [11.15, 10.33, 11.17], "La10": [7.39, 9.09, 0.15], "La11": [10.57, 4.49, 8.13], "La12": [5.77, 4.69, 7.75], "La13": [5.37, 11.52, 13.13], "La14": [9.02, 0.75, 11.76], "La15": [5.88, 3.0, 1.33], "La16": [10.83, 2.67, 1.48], "La17": [8.22, 11.24, 5.18], "La18": [4.63, 0.29, 8.05], "La19": [3.09, 0.0, 4.68], "La20": [10.42, 10.08, 7.62], "La21": [5.29, 2.91, 4.64], "La22": [7.67, 7.21, 9.2], "La23": [2.41, 2.78, 2.23], "La24": [2.46, 9.59, 0.31], "La25": [1.73, 9.49, 4.25], "La26": [8.2, 12.56, 1.99], "La27": [4.46, 2.84, 10.71], "La28": [0.79, 7.15, 7.1], "La29": [11.17, 6.83, 11.3], "La30": [8.42, 7.64, 5.76], "La31": [1.03, 3.37, 10.28], "La32": [7.15, 10.84, 9.11], "La33": [8.69, 2.94, 4.54], "La34": [11.38, 5.59, 4.7], "La35": [5.13, 8.79, 6.54], "La36": [3.19, 6.36, 9.71], "La37": [1.31, 6.09, 0.81], "La38": [11.7, 11.97, 2.15], "La39": [7.97, 1.79, 7.76], "La40": [2.54, 10.24, 7.99], "La41": [5.28, 9.07, 2.79], "O42": [1.47, 4.91, 2.9], "O43": [10.33, 1.34, 3.71], "O44": [7.55, 0.8, 4.77], "O45": [3.27, 7.17, 1.8], "O46": [4.41, 1.22, 3.04], "O47": [1.11, 7.24, 4.57], "O48": [9.79, 9.48, 5.41], "O49": [9.73, 9.42, 0.28], "O50": [0.74, 4.85, 6.16], "O51": [6.69, 0.79, 0.65], "O52": [1.86, 7.25, 11.5], "O53": [3.02, 7.94, 7.86], "O54": [6.02, 2.31, 9.01], "O55": [9.95, 2.95, 6.5], "O56": [3.56, 10.74, 2.41], "O57": [0.97, 1.09, 1.41], "O58": [6.95, 3.37, 6.25], "O59": [11.13, 8.57, 9.47], "O60": [6.77, 7.31, 1.73], "O61": [8.06, 9.31, 7.71], "O62": [3.36, 11.28, 6.01], "O63": [6.32, 3.8, 12.03], "O64": [1.75, 2.03, 4.67], "O65": [10.68, 6.77, 1.2], "O66": [4.11, 1.57, 6.24], "O67": [8.5, 3.43, 0.53], "O68": [10.13, 4.22, 3.13], "O69": [8.18, 4.81, 8.68], "O70": [12.67, 11.51, 9.62], "O71": [6.72, 9.39, 4.86], "O72": [3.74, 2.07, 0.28], "O73": [3.93, 10.87, 11.56], "O74": [0.88, 9.51, 6.49], "O75": [3.46, 4.86, 11.63], "O76": [0.66, 9.4, 2.09], "O77": [10.22, 12.44, 6.68], "O78": [3.91, 8.33, 4.59], "O79": [7.13, 3.88, 3.13], "O80": [4.99, 10.53, 8.24], "O81": [4.28, 4.15, 2.76], "O82": [9.38, 6.87, 3.82], "O83": [7.45, 9.13, 10.51], "O84": [1.0, 11.84, 3.81], "O85": [10.2, 6.61, 6.96], "O86": [9.74, 0.25, 0.97], "O87": [6.65, 10.83, 1.75], "O88": [8.63, 6.46, 11.32], "O89": [9.62, 11.54, 9.63], "O90": [4.85, 8.98, 0.29], "O91": [0.86, 3.81, 0.19], "O92": [3.5, 4.12, 8.79], "O93": [6.42, 6.92, 7.04], "O94": [0.72, 11.12, -0.45], "O95": [9.54, 11.03, 2.99], "O96": [9.22, 2.01, 9.71], "O97": [11.63, 1.48, 11.48], "O98": [3.16, 1.04, 9.76], "O99": [0.98, 5.73, 9.03], "O100": [10.74, 4.51, 10.67], "O101": [6.94, -0.33, 7.74], "O102": [5.66, 6.17, 9.94], "O103": [4.16, 4.63, 5.79], "O104": [12.28, 2.61, 8.56], "Ir105": [3.25, 6.05, 3.95]}}, "gap_in_hse06_ev": 4.62, "gap_in_r2scan_ev": 3.64, "levels": [{"charges": "+2/+1", "above_valence_edge_in_hse06_ev": 1.07, "below_conduction_edge_in_hse06_ev": 3.55, "above_valence_edge_in_r2scan_ev": 0.41, "notes_on_hse06": ["Here a carrier lies mainly on the film's atoms beyond the defect's first neighbours at charge +2, in a trap that the film has anyway or that the defect made."]}, {"charges": "+1/0", "above_valence_edge_in_hse06_ev": 1.56, "below_conduction_edge_in_hse06_ev": 3.07, "above_valence_edge_in_r2scan_ev": 0.97}, {"charges": "0/−1", "above_valence_edge_in_hse06_ev": 2.48, "below_conduction_edge_in_hse06_ev": 2.14, "above_valence_edge_in_r2scan_ev": 1.78}, {"charges": "−1/−2", "above_valence_edge_in_hse06_ev": 2.9, "below_conduction_edge_in_hse06_ev": 1.73, "above_valence_edge_in_r2scan_ev": 2.11}], "vertical_levels": [{"from_charge": "+1", "to_charge": "0", "above_valence_edge_in_hse06_ev": 2.69, "below_conduction_edge_in_hse06_ev": 1.94}, {"from_charge": "0", "to_charge": "+1", "above_valence_edge_in_hse06_ev": 0.48, "below_conduction_edge_in_hse06_ev": 4.15}, {"from_charge": "0", "to_charge": "−1", "above_valence_edge_in_hse06_ev": 3.53, "below_conduction_edge_in_hse06_ev": 1.09}, {"from_charge": "−1", "to_charge": "0", "above_valence_edge_in_hse06_ev": 1.38, "below_conduction_edge_in_hse06_ev": 3.25}, {"from_charge": "−1", "to_charge": "−2", "above_valence_edge_in_hse06_ev": 3.9, "below_conduction_edge_in_hse06_ev": 0.72}, {"from_charge": "−2", "to_charge": "−1", "above_valence_edge_in_hse06_ev": 1.85, "below_conduction_edge_in_hse06_ev": 2.77}], "u_by_charge_in_hse06_ev": {"0": 0.93, "−1": 0.41}, "gained_by_the_glass_itself_in_hse06_ev": 2.56, "gained_by_the_glass_itself_in_r2scan_ev": 2.21, "states_in_hse06": [{"charge": "+2", "unpaired_electrons": 4, "carriers": "some trapped elsewhere in the film", "lowest_of_the_charges_tried_at_fermi_levels": "below 1.07 eV", "correction_included_in_hse06_ev": 0.23, "bonds_of_the_added_Ir": "O at 1.86, O at 1.87, O at 1.93, O at 1.94 Å", "atoms_with_most_spin": [{"atom": "Ir105", "spin": 1.75}, {"atom": "O92", "spin": 0.71, "from_the_added_atom_angstrom": 5.8, "bonds": "La at 2.48, La at 2.53, La at 2.65, La at 2.69, La at 3.09 Å"}, {"atom": "O81", "spin": 0.38, "from_the_added_atom_angstrom": 1.9, "bonds": "Ir at 1.86, La at 2.52, La at 2.63 Å"}, {"atom": "O45", "spin": 0.34, "from_the_added_atom_angstrom": 1.9, "bonds": "Ir at 1.87, La at 2.45, La at 2.52 Å"}], "other_minima": [{"uncorrected_energy_over_this_in_hse06_ev": 0.0, "unpaired_electrons": 2}], "unpaired_electrons_tried_in_either_method": [0, 2, 4], "starts": {"HSE06": 4, "r²SCAN": 28}, "largest_force_ev_per_angstrom": 0.02, "relaxed_positions_of_atoms_that_moved_over_0.15_angstrom": {"La1": [5.55, 7.13, -0.59], "La2": [11.45, 0.64, 9.47], "La3": [10.49, 8.78, 2.66], "La4": [2.32, 3.73, 6.64], "La5": [8.59, 3.41, 10.85], "La6": [2.25, 0.08, 11.73], "La7": [8.09, 5.95, 1.96], "La8": [11.63, 1.02, 5.63], "La9": [11.74, 9.89, 10.51], "La10": [7.85, 9.92, 0.44], "La11": [10.61, 4.36, 7.82], "La12": [6.41, 4.56, 8.2], "La13": [5.44, 11.53, 13.71], "La14": [8.36, -0.43, 11.17], "La15": [6.08, 2.83, 1.33], "La16": [11.0, 3.55, 1.11], "La17": [6.43, 10.65, 7.01], "La18": [4.8, 1.1, 8.5], "La19": [3.46, 0.22, 5.23], "La20": [10.34, 10.43, 6.92], "La21": [5.28, 3.4, 4.76], "La22": [8.48, 7.46, 9.08], "La23": [2.37, 2.66, 2.47], "La24": [2.15, 9.94, 0.39], "La25": [1.64, 9.55, 3.93], "La26": [8.27, 11.53, 3.9], "La27": [4.7, 3.21, 11.21], "La28": [0.45, 7.13, 7.32], "La29": [11.09, 6.18, 11.65], "La30": [8.4, 7.73, 5.64], "La31": [1.31, 3.38, 9.86], "La32": [5.49, 9.98, 10.41], "La33": [8.7, 2.81, 4.31], "La34": [11.38, 5.62, 4.31], "La35": [4.91, 7.43, 6.82], "La36": [2.95, 6.82, 9.98], "La37": [1.81, 6.28, 0.98], "La38": [10.87, 12.23, 1.35], "La39": [8.4, 1.55, 7.61], "La40": [2.55, 10.34, 7.4], "La41": [5.29, 8.97, 3.12], "O42": [0.89, 4.42, 2.13], "O43": [9.71, 0.67, 4.01], "O44": [7.22, -0.18, 6.51], "O45": [3.56, 7.32, 2.35], "O46": [4.7, 1.52, 3.33], "O47": [0.61, 7.42, 2.91], "O48": [9.52, 9.77, 4.78], "O49": [9.34, 7.94, 0.82], "O50": [0.7, 5.14, 5.8], "O51": [6.26, -0.9, 0.24], "O52": [1.36, 7.35, 12.04], "O53": [1.8, 8.51, 8.74], "O54": [6.31, 2.52, 9.58], "O55": [10.12, 2.78, 6.1], "O56": [3.56, 10.59, 2.58], "O57": [0.66, 1.45, 1.38], "O58": [7.07, 3.1, 6.06], "O59": [10.72, 7.75, 9.82], "O60": [6.51, 7.87, 1.46], "O61": [8.37, 9.3, 7.54], "O62": [4.27, 11.83, 6.55], "O63": [6.63, 4.06, 12.52], "O64": [1.91, 2.02, 4.71], "O65": [9.28, 5.06, 0.31], "O66": [4.18, 2.1, 6.44], "O67": [7.76, 2.08, 0.1], "O68": [9.88, 4.22, 3.08], "O69": [8.56, 3.74, 8.42], "O70": [13.34, 11.7, 9.51], "O71": [6.31, 8.88, 5.23], "O72": [3.76, 2.36, 0.57], "O73": [3.99, 11.06, 11.96], "O74": [0.69, 9.2, 6.13], "O75": [3.89, 5.29, 11.68], "O76": [0.45, 10.42, 2.11], "O77": [10.51, 12.71, 6.64], "O78": [3.45, 7.97, 4.86], "O79": [6.93, 3.94, 3.13], "O80": [4.68, 9.38, 8.12], "O81": [3.76, 4.67, 3.02], "O83": [7.25, 8.44, 10.84], "O84": [1.65, 11.71, 5.0], "O85": [10.03, 6.71, 7.07], "O86": [9.35, -1.15, 0.1], "O87": [6.51, 10.86, 2.43], "O88": [7.41, 5.59, 10.14], "O89": [10.46, 11.18, 9.11], "O90": [3.81, 8.83, -0.97], "O91": [0.44, 5.07, -0.55], "O92": [3.62, 3.47, 8.94], "O93": [7.02, 6.58, 7.13], "O94": [0.69, 11.33, -0.68], "O95": [9.33, 10.68, 2.07], "O96": [9.26, 1.3, 9.78], "O97": [12.13, 1.64, 11.54], "O98": [3.24, 1.59, 10.15], "O99": [1.5, 5.42, 8.58], "O100": [10.76, 4.35, 10.12], "O101": [6.32, -0.8, 9.66], "O102": [4.66, 6.14, 8.67], "O103": [4.02, 5.37, 5.58], "O104": [12.4, 2.57, 8.18], "Ir105": [3.65, 6.3, 3.92]}}, {"charge": "+1", "unpaired_electrons": 3, "carriers": "on or beside the defect", "lowest_of_the_charges_tried_at_fermi_levels": "above 1.07 eV and below 1.56 eV", "correction_included_in_hse06_ev": 0.11, "bonds_of_the_added_Ir": "O at 1.86, O at 1.88, O at 1.93, O at 1.94 Å", "atoms_with_most_spin": [{"atom": "Ir105", "spin": 1.75}, {"atom": "O81", "spin": 0.39, "from_the_added_atom_angstrom": 1.9, "bonds": "Ir at 1.86, La at 2.56, La at 2.63, La at 3.17 Å"}, {"atom": "O45", "spin": 0.33, "from_the_added_atom_angstrom": 1.9, "bonds": "Ir at 1.88, La at 2.47, La at 2.51, La at 3.17 Å"}, {"atom": "O78", "spin": 0.25, "from_the_added_atom_angstrom": 1.9, "bonds": "Ir at 1.93, La at 2.51, La at 2.56, La at 2.80 Å"}], "unpaired_electrons_tried_in_either_method": [1, 3, 5], "starts": {"HSE06": 2, "r²SCAN": 19}, "largest_force_ev_per_angstrom": 0.023, "relaxed_positions_of_atoms_that_moved_over_0.15_angstrom": {"La1": [5.56, 7.13, -0.64], "La2": [11.47, 0.67, 9.49], "La3": [10.51, 8.76, 2.67], "La4": [2.41, 3.82, 6.72], "La5": [8.62, 3.41, 10.85], "La6": [2.26, 0.05, 11.75], "La7": [8.1, 5.96, 1.96], "La8": [11.61, 0.99, 5.62], "La9": [11.76, 9.88, 10.52], "La10": [7.87, 9.89, 0.46], "La11": [10.65, 4.34, 7.85], "La12": [6.37, 4.6, 8.26], "La13": [5.48, 11.54, 13.74], "La14": [8.41, -0.45, 11.19], "La15": [6.13, 2.81, 1.33], "La16": [11.01, 3.54, 1.09], "La17": [6.43, 10.74, 7.05], "La18": [4.63, 1.31, 8.44], "La19": [3.44, 0.19, 5.18], "La20": [10.33, 10.45, 6.95], "La21": [5.28, 3.45, 4.75], "La22": [8.51, 7.45, 9.09], "La23": [2.37, 2.66, 2.46], "La24": [2.18, 9.93, 0.45], "La25": [1.63, 9.53, 3.98], "La26": [8.29, 11.51, 3.91], "La27": [4.72, 3.18, 11.18], "La28": [0.47, 7.14, 7.34], "La29": [11.13, 6.15, 11.65], "La30": [8.41, 7.75, 5.65], "La31": [1.49, 3.37, 9.87], "La32": [5.53, 9.98, 10.45], "La33": [8.7, 2.81, 4.33], "La34": [11.37, 5.59, 4.34], "La35": [4.96, 7.51, 6.93], "La36": [2.97, 6.84, 10.03], "La37": [1.85, 6.25, 1.02], "La38": [10.89, 12.21, 1.36], "La39": [8.36, 1.58, 7.66], "La40": [2.56, 10.38, 7.4], "La41": [5.31, 8.97, 3.15], "O42": [0.88, 4.41, 2.14], "O43": [9.7, 0.66, 4.01], "O44": [7.26, -0.16, 6.5], "O45": [3.46, 7.41, 2.49], "O46": [4.75, 1.54, 3.32], "O47": [0.59, 7.39, 2.96], "O48": [9.55, 9.77, 4.79], "O49": [9.36, 7.92, 0.83], "O50": [0.71, 5.17, 5.83], "O51": [6.29, -0.9, 0.29], "O52": [1.4, 7.33, 12.09], "O53": [1.85, 8.52, 8.75], "O54": [6.35, 2.5, 9.57], "O55": [10.15, 2.8, 6.1], "O56": [3.59, 10.63, 2.66], "O57": [0.65, 1.45, 1.38], "O58": [7.04, 3.1, 6.08], "O59": [10.74, 7.75, 9.84], "O60": [6.49, 7.85, 1.47], "O61": [8.36, 9.3, 7.54], "O62": [4.26, 11.91, 6.57], "O63": [6.64, 4.03, 12.49], "O64": [1.86, 1.91, 4.61], "O65": [9.3, 5.06, 0.32], "O66": [4.11, 2.11, 6.31], "O67": [7.83, 2.08, 0.14], "O68": [9.87, 4.2, 3.08], "O69": [8.57, 3.78, 8.41], "O70": [13.31, 11.68, 9.52], "O71": [6.31, 8.92, 5.27], "O72": [3.82, 2.41, 0.61], "O73": [4.02, 11.06, 12.02], "O74": [0.66, 9.21, 6.16], "O75": [3.9, 5.25, 11.7], "O76": [0.46, 10.41, 2.15], "O77": [10.51, 12.74, 6.67], "O78": [3.43, 8.03, 5.01], "O79": [6.94, 3.97, 3.14], "O80": [4.69, 9.49, 8.15], "O81": [3.67, 4.75, 3.13], "O83": [7.28, 8.43, 10.86], "O84": [1.64, 11.68, 5.05], "O85": [10.04, 6.72, 7.1], "O86": [9.38, -1.18, 0.13], "O87": [6.53, 10.84, 2.45], "O88": [7.49, 5.58, 10.17], "O89": [10.47, 11.19, 9.14], "O90": [3.83, 8.84, -0.88], "O91": [0.49, 5.05, -0.54], "O92": [3.78, 3.57, 8.7], "O93": [7.03, 6.56, 7.11], "O94": [0.7, 11.27, -0.65], "O95": [9.35, 10.66, 2.09], "O96": [9.28, 1.33, 9.8], "O97": [12.17, 1.67, 11.53], "O98": [3.28, 1.47, 10.28], "O99": [1.54, 5.46, 8.62], "O100": [10.82, 4.33, 10.14], "O101": [6.5, -0.91, 9.75], "O102": [4.91, 6.44, 8.95], "O103": [4.07, 5.45, 5.69], "O104": [12.49, 2.59, 8.25], "Ir105": [3.61, 6.37, 4.05]}}, {"charge": "0", "unpaired_electrons": 2, "carriers": "on or beside the defect", "lowest_of_the_charges_tried_at_fermi_levels": "above 1.56 eV and below 2.48 eV", "bonds_of_the_added_Ir": "O at 1.87, O at 1.93, O at 2.04, O at 2.05 Å", "atoms_with_most_spin": [{"atom": "Ir105", "spin": 1.29}, {"atom": "O81", "spin": 0.37, "from_the_added_atom_angstrom": 1.9, "bonds": "Ir at 1.87, La at 2.63, La at 2.68, La at 2.96 Å"}, {"atom": "O78", "spin": 0.24, "from_the_added_atom_angstrom": 1.9, "bonds": "Ir at 1.93, La at 2.46, La at 2.49, La at 2.87 Å"}], "unpaired_electrons_tried_in_either_method": [0, 2, 4], "starts": {"HSE06": 1, "r²SCAN": 18}, "largest_force_ev_per_angstrom": 0.017, "relaxed_positions_of_atoms_that_moved_over_0.15_angstrom": {"La1": [5.59, 7.14, -0.66], "La2": [11.5, 0.66, 9.49], "La3": [10.51, 8.75, 2.69], "La4": [2.45, 3.88, 6.76], "La5": [8.64, 3.42, 10.87], "La6": [2.29, 0.05, 11.76], "La7": [8.1, 5.96, 1.96], "La8": [11.62, 0.99, 5.62], "La9": [11.81, 9.89, 10.52], "La10": [7.88, 9.9, 0.46], "La11": [10.68, 4.33, 7.87], "La12": [6.4, 4.6, 8.26], "La13": [5.51, 11.56, 13.75], "La14": [8.43, -0.45, 11.19], "La15": [6.13, 2.83, 1.33], "La16": [11.05, 3.55, 1.12], "La17": [6.44, 10.74, 7.04], "La18": [4.64, 1.32, 8.43], "La19": [3.44, 0.2, 5.17], "La20": [10.35, 10.46, 6.94], "La21": [5.28, 3.54, 4.75], "La22": [8.55, 7.46, 9.09], "La23": [2.41, 2.7, 2.48], "La24": [2.24, 9.92, 0.49], "La25": [1.68, 9.45, 3.96], "La26": [8.29, 11.51, 3.9], "La27": [4.73, 3.2, 11.17], "La28": [0.49, 7.15, 7.35], "La29": [11.18, 6.15, 11.69], "La30": [8.41, 7.75, 5.66], "La31": [1.5, 3.36, 9.9], "La32": [5.55, 9.99, 10.44], "La33": [8.69, 2.8, 4.34], "La34": [11.35, 5.58, 4.37], "La35": [4.97, 7.48, 6.93], "La36": [2.99, 6.83, 10.07], "La37": [1.93, 6.29, 1.14], "La38": [10.92, 12.19, 1.38], "La39": [8.37, 1.57, 7.67], "La40": [2.58, 10.37, 7.38], "La41": [5.28, 8.95, 3.13], "O42": [0.89, 4.43, 2.19], "O43": [9.71, 0.66, 4.01], "O44": [7.27, -0.15, 6.49], "O45": [3.27, 7.76, 2.51], "O46": [4.76, 1.59, 3.3], "O47": [0.52, 7.38, 3.04], "O48": [9.54, 9.77, 4.79], "O49": [9.37, 7.92, 0.82], "O50": [0.69, 5.15, 5.87], "O51": [6.32, -0.9, 0.28], "O52": [1.44, 7.34, 12.14], "O53": [1.87, 8.51, 8.76], "O54": [6.37, 2.49, 9.56], "O55": [10.15, 2.79, 6.1], "O56": [3.63, 10.75, 2.68], "O57": [0.7, 1.47, 1.39], "O58": [7.04, 3.13, 6.08], "O59": [10.78, 7.75, 9.86], "O60": [6.5, 7.85, 1.45], "O61": [8.38, 9.31, 7.54], "O62": [4.27, 11.92, 6.57], "O63": [6.67, 4.04, 12.48], "O64": [1.86, 1.89, 4.58], "O65": [9.33, 5.06, 0.33], "O66": [4.11, 2.15, 6.3], "O67": [7.83, 2.08, 0.13], "O68": [9.88, 4.17, 3.1], "O69": [8.58, 3.77, 8.42], "O70": [13.34, 11.68, 9.52], "O71": [6.32, 8.91, 5.27], "O72": [3.83, 2.44, 0.6], "O73": [4.06, 11.07, 12.02], "O74": [0.66, 9.21, 6.17], "O75": [3.93, 5.27, 11.75], "O76": [0.48, 10.39, 2.15], "O77": [10.51, 12.74, 6.68], "O78": [3.4, 8.09, 5.13], "O79": [6.95, 3.99, 3.13], "O80": [4.71, 9.49, 8.14], "O81": [3.7, 4.91, 3.07], "O83": [7.31, 8.45, 10.85], "O84": [1.65, 11.68, 5.07], "O85": [10.05, 6.72, 7.12], "O86": [9.42, -1.17, 0.13], "O87": [6.56, 10.83, 2.43], "O88": [7.54, 5.59, 10.17], "O89": [10.5, 11.18, 9.14], "O90": [3.86, 8.86, -0.89], "O91": [0.53, 5.06, -0.51], "O92": [3.8, 3.58, 8.75], "O93": [7.06, 6.56, 7.13], "O94": [0.74, 11.27, -0.63], "O95": [9.37, 10.67, 2.09], "O96": [9.31, 1.33, 9.81], "O97": [12.19, 1.66, 11.54], "O98": [3.3, 1.47, 10.28], "O99": [1.56, 5.46, 8.64], "O100": [10.84, 4.34, 10.16], "O101": [6.54, -0.91, 9.74], "O102": [4.94, 6.44, 9.0], "O103": [4.08, 5.42, 5.75], "O104": [12.5, 2.59, 8.28], "Ir105": [3.6, 6.48, 4.08]}}, {"charge": "−1", "unpaired_electrons": 1, "carriers": "on or beside the defect", "lowest_of_the_charges_tried_at_fermi_levels": "above 2.48 eV and below 2.90 eV", "correction_included_in_hse06_ev": 0.04, "bonds_of_the_added_Ir": "O at 1.98, O at 2.03, O at 2.10, O at 2.12 Å", "atoms_with_most_spin": [{"atom": "Ir105", "spin": 0.75}, {"atom": "O81", "spin": 0.14, "from_the_added_atom_angstrom": 2.0, "bonds": "Ir at 1.98, La at 2.49, La at 2.60, La at 2.84 Å"}, {"atom": "O78", "spin": 0.1, "from_the_added_atom_angstrom": 2.0, "bonds": "Ir at 2.03, La at 2.39, La at 2.41, La at 2.74, La at 3.17 Å"}], "unpaired_electrons_tried_in_either_method": [1, 3], "starts": {"HSE06": 2, "r²SCAN": 17}, "largest_force_ev_per_angstrom": 0.026, "relaxed_positions_of_atoms_that_moved_over_0.15_angstrom": {"La1": [5.6, 7.14, -0.66], "La2": [11.52, 0.66, 9.47], "La3": [10.54, 8.75, 2.67], "La4": [2.46, 3.92, 6.77], "La5": [8.65, 3.43, 10.86], "La6": [2.3, 0.05, 11.76], "La7": [8.1, 5.96, 1.96], "La8": [11.61, 0.98, 5.6], "La9": [11.83, 9.9, 10.52], "La10": [7.89, 9.9, 0.46], "La11": [10.68, 4.32, 7.87], "La12": [6.39, 4.62, 8.22], "La13": [5.53, 11.58, 13.74], "La14": [8.45, -0.44, 11.19], "La15": [6.12, 2.85, 1.32], "La16": [11.05, 3.54, 1.13], "La17": [6.44, 10.74, 7.03], "La18": [4.63, 1.34, 8.39], "La19": [3.42, 0.2, 5.15], "La20": [10.37, 10.46, 6.94], "La21": [5.23, 3.62, 4.69], "La22": [8.55, 7.46, 9.08], "La23": [2.43, 2.74, 2.48], "La24": [2.26, 9.91, 0.51], "La25": [1.69, 9.38, 3.97], "La26": [8.29, 11.49, 3.9], "La27": [4.74, 3.2, 11.14], "La28": [0.48, 7.15, 7.37], "La29": [11.21, 6.15, 11.7], "La30": [8.43, 7.77, 5.65], "La31": [1.49, 3.36, 9.9], "La32": [5.56, 9.99, 10.43], "La33": [8.65, 2.79, 4.35], "La34": [11.33, 5.56, 4.38], "La35": [4.95, 7.48, 6.85], "La36": [3.01, 6.83, 10.07], "La37": [2.0, 6.26, 1.21], "La38": [10.95, 12.18, 1.38], "La39": [8.36, 1.58, 7.68], "La40": [2.6, 10.36, 7.35], "La41": [5.26, 8.97, 3.14], "O42": [0.84, 4.42, 2.19], "O43": [9.7, 0.65, 4.0], "O44": [7.27, -0.13, 6.48], "O45": [3.24, 7.85, 2.46], "O46": [4.76, 1.62, 3.28], "O47": [0.52, 7.36, 3.06], "O48": [9.58, 9.78, 4.79], "O49": [9.39, 7.93, 0.82], "O50": [0.68, 5.16, 5.89], "O51": [6.34, -0.9, 0.26], "O52": [1.47, 7.32, 12.18], "O53": [1.88, 8.51, 8.77], "O54": [6.37, 2.49, 9.52], "O55": [10.14, 2.8, 6.08], "O56": [3.65, 10.82, 2.66], "O57": [0.69, 1.47, 1.36], "O58": [7.01, 3.16, 6.07], "O59": [10.78, 7.75, 9.87], "O60": [6.51, 7.86, 1.45], "O61": [8.41, 9.32, 7.54], "O62": [4.28, 11.93, 6.55], "O63": [6.68, 4.04, 12.46], "O64": [1.83, 1.87, 4.54], "O65": [9.34, 5.07, 0.33], "O66": [4.08, 2.18, 6.28], "O67": [7.81, 2.09, 0.12], "O68": [9.85, 4.16, 3.1], "O69": [8.58, 3.78, 8.41], "O70": [13.35, 11.67, 9.5], "O71": [6.4, 8.97, 5.24], "O72": [3.83, 2.43, 0.56], "O73": [4.08, 11.07, 12.01], "O74": [0.66, 9.19, 6.18], "O75": [3.96, 5.27, 11.76], "O76": [0.49, 10.38, 2.13], "O77": [10.5, 12.76, 6.67], "O78": [3.48, 8.29, 5.12], "O79": [6.95, 4.02, 3.11], "O80": [4.73, 9.51, 8.12], "O81": [3.63, 4.85, 3.06], "O83": [7.32, 8.44, 10.85], "O84": [1.64, 11.69, 5.08], "O85": [10.05, 6.72, 7.13], "O86": [9.44, -1.16, 0.14], "O87": [6.58, 10.85, 2.41], "O88": [7.52, 5.6, 10.15], "O89": [10.5, 11.19, 9.14], "O90": [3.88, 8.86, -0.91], "O91": [0.55, 5.04, -0.51], "O92": [3.8, 3.6, 8.76], "O93": [7.07, 6.58, 7.11], "O94": [0.76, 11.27, -0.64], "O95": [9.38, 10.66, 2.09], "O96": [9.32, 1.34, 9.8], "O97": [12.18, 1.66, 11.53], "O98": [3.3, 1.46, 10.25], "O99": [1.55, 5.47, 8.66], "O100": [10.84, 4.36, 10.16], "O101": [6.57, -0.92, 9.73], "O102": [4.92, 6.44, 8.95], "O103": [4.08, 5.42, 5.8], "O104": [12.49, 2.59, 8.29], "Ir105": [3.61, 6.54, 4.09]}}, {"charge": "−2", "unpaired_electrons": 0, "carriers": "on or beside the defect", "lowest_of_the_charges_tried_at_fermi_levels": "above 2.90 eV", "correction_included_in_hse06_ev": 0.2, "bonds_of_the_added_Ir": "O at 2.08, O at 2.12, O at 2.17, O at 2.19 Å", "unpaired_electrons_tried_in_either_method": [0, 2, 4], "starts": {"HSE06": 1, "r²SCAN": 16}, "largest_force_ev_per_angstrom": 0.038, "relaxed_positions_of_atoms_that_moved_over_0.15_angstrom": {"La1": [5.62, 7.14, -0.66], "La2": [11.55, 0.65, 9.45], "La3": [10.59, 8.72, 2.64], "La4": [2.5, 3.98, 6.77], "La5": [8.66, 3.44, 10.84], "La6": [2.32, 0.05, 11.74], "La7": [8.1, 5.96, 1.95], "La8": [11.59, 0.93, 5.57], "La9": [11.87, 9.9, 10.52], "La10": [7.91, 9.89, 0.46], "La11": [10.7, 4.29, 7.85], "La12": [6.39, 4.63, 8.18], "La13": [5.56, 11.58, 13.73], "La14": [8.49, -0.45, 11.18], "La15": [6.12, 2.84, 1.3], "La16": [11.06, 3.52, 1.12], "La17": [6.47, 10.75, 7.02], "La18": [4.63, 1.37, 8.34], "La19": [3.4, 0.18, 5.13], "La20": [10.41, 10.45, 6.94], "La21": [5.21, 3.68, 4.64], "La22": [8.57, 7.45, 9.07], "La23": [2.45, 2.75, 2.47], "La24": [2.3, 9.9, 0.53], "La25": [1.71, 9.3, 3.99], "La26": [8.29, 11.41, 3.91], "La27": [4.76, 3.2, 11.12], "La28": [0.48, 7.13, 7.39], "La29": [11.25, 6.14, 11.71], "La30": [8.47, 7.77, 5.64], "La31": [1.52, 3.35, 9.9], "La32": [5.59, 10.0, 10.42], "La33": [8.62, 2.75, 4.35], "La34": [11.33, 5.51, 4.37], "La35": [4.97, 7.5, 6.79], "La36": [3.04, 6.83, 10.07], "La37": [2.05, 6.23, 1.26], "La38": [10.97, 12.16, 1.38], "La39": [8.35, 1.58, 7.68], "La40": [2.64, 10.34, 7.32], "La41": [5.24, 8.94, 3.17], "O42": [0.82, 4.4, 2.18], "O43": [9.68, 0.61, 4.0], "O44": [7.28, -0.12, 6.46], "O45": [3.21, 7.92, 2.45], "O46": [4.77, 1.63, 3.25], "O47": [0.53, 7.29, 3.06], "O48": [9.67, 9.74, 4.79], "O49": [9.41, 7.92, 0.8], "O50": [0.67, 5.13, 5.89], "O51": [6.38, -0.9, 0.24], "O52": [1.48, 7.32, 12.22], "O53": [1.9, 8.5, 8.77], "O54": [6.39, 2.48, 9.49], "O55": [10.14, 2.77, 6.07], "O56": [3.67, 10.87, 2.64], "O57": [0.68, 1.45, 1.32], "O58": [7.0, 3.17, 6.07], "O59": [10.8, 7.75, 9.88], "O60": [6.53, 7.84, 1.42], "O61": [8.45, 9.32, 7.53], "O62": [4.3, 11.95, 6.55], "O63": [6.7, 4.04, 12.44], "O64": [1.8, 1.77, 4.46], "O65": [9.35, 5.07, 0.32], "O66": [4.04, 2.21, 6.24], "O67": [7.83, 2.09, 0.11], "O68": [9.85, 4.11, 3.11], "O69": [8.59, 3.78, 8.4], "O70": [13.37, 11.66, 9.49], "O71": [6.54, 9.08, 5.19], "O72": [3.84, 2.43, 0.53], "O73": [4.11, 11.07, 11.99], "O74": [0.68, 9.15, 6.2], "O75": [3.99, 5.27, 11.76], "O76": [0.51, 10.37, 2.12], "O77": [10.5, 12.74, 6.68], "O78": [3.59, 8.55, 5.13], "O79": [6.96, 4.02, 3.08], "O80": [4.76, 9.52, 8.12], "O81": [3.56, 4.79, 3.12], "O83": [7.34, 8.44, 10.84], "O84": [1.63, 11.67, 5.13], "O85": [10.06, 6.71, 7.15], "O86": [9.47, -1.16, 0.14], "O87": [6.6, 10.84, 2.39], "O88": [7.52, 5.59, 10.13], "O89": [10.53, 11.19, 9.15], "O90": [3.91, 8.86, -0.92], "O91": [0.57, 5.02, -0.51], "O92": [3.83, 3.62, 8.75], "O93": [7.1, 6.61, 7.1], "O94": [0.79, 11.26, -0.64], "O95": [9.4, 10.62, 2.09], "O96": [9.35, 1.35, 9.79], "O97": [12.2, 1.65, 11.5], "O98": [3.32, 1.46, 10.22], "O99": [1.58, 5.46, 8.66], "O100": [10.84, 4.37, 10.15], "O101": [6.62, -0.92, 9.73], "O102": [4.91, 6.45, 8.9], "O103": [4.13, 5.45, 5.83], "O104": [12.51, 2.6, 8.29], "Ir105": [3.65, 6.62, 4.12]}}], "notes_on_the_results": {"caution": ["This cell began to crystallise in the search, at one charge or more, by the strength of its Bragg reflections. So its levels and bonds needn't be an amorphous film's, and its searched states are given no formation energy."]}}